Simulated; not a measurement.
{"series": "exchange with a surface group, as the site's atoms change (reaction: Si₂Cl₆(g) + H* → SiCl₃* + SiHCl₃(g); crystal: Ge; face: (001)-2×1; cover of the other sites: H)", "what_changes": "the site's atoms", "about": "These values are gathered from the members' own records, and the series may have further members that aren't given here. A pair of members is compared in the methods that have both. The methods disagree on it if two put it in opposite orders, each by more than any stated margin, and it's otherwise too close to tell if one is within that margin. Signs are counted likewise. A percentage is null where the mean size is within the margin. Agreement between methods doesn't show that they're right.", "quantities": [{"quantity": "the adsorption energy, in eV", "methods_and_checks": ["Plane-wave PAW DFT on slabs in the DFT code, with no zero-point terms. A learned potential proposed the structures, r²SCAN+rVV10 converged them, and any other method is a single point on those. This sort of step hasn't been checked against measurements. Where 17 of our saddles' energies from the gas were set against experiments, mostly for small molecules on silicon and metals, r²SCAN+rVV10 was off by 0.38 eV on average (70% of their mean size), and too low in 16. On the same structures the error was 0.30 eV (55%) in rev-vdW-DF2, 0.28 eV (51%) in RPBE. RPBE has no dispersion term, so can put a state that dispersion binds, as it does a large adsorbed molecule, far too high. The methods' agreement is therefore also counted without it."], "members": [{"member": "at a surface Ge atom", "r²SCAN+rVV10": -0.49, "HSE06-D3(BJ)": -0.73, "rev-vdW-DF2": -0.43, "RPBE": 0.63, "ωB97M-V": -0.65}, {"member": "at a surface Sn atom next to Ge", "note": "Its own record lists a doubt.", "r²SCAN+rVV10": -0.44, "HSE06-D3(BJ)": -0.69, "rev-vdW-DF2": -0.39, "RPBE": 0.55, "ωB97M-V": -0.57}], "agreement": {"margin": 0.03, "all methods but RPBE": {"on_each_member's_sign": {"agree": 2, "disagree": 0}, "on_each_pair's_order": {"agree": 1, "disagree": 0}}, "all methods": {"on_each_member's_sign": {"agree": 0, "disagree": 2}, "on_each_pair's_order": {"agree": 0, "disagree": 1}}, "HSE06-D3(BJ) against r²SCAN+rVV10": {"on_each_member's_sign": {"agree": 2, "disagree": 0}, "on_each_pair's_order": {"agree": 1, "disagree": 0}, "mean_difference": -0.245, "mean_absolute_difference_as_percent_of_the_mean_size": 52.7, "mean_absolute_difference_in_changes_between_members_as_percent_of_their_mean_size": 20.0}, "rev-vdW-DF2 against r²SCAN+rVV10": {"on_each_member's_sign": {"agree": 2, "disagree": 0}, "on_each_pair's_order": {"agree": 1, "disagree": 0}, "mean_difference": 0.055, "mean_absolute_difference_as_percent_of_the_mean_size": 11.8, "mean_absolute_difference_in_changes_between_members_as_percent_of_their_mean_size": 20.0}, "ωB97M-V against r²SCAN+rVV10": {"on_each_member's_sign": {"agree": 2, "disagree": 0}, "on_each_pair's_order": {"agree": 1, "disagree": 0}, "mean_difference": -0.145, "mean_absolute_difference_as_percent_of_the_mean_size": 31.2, "mean_absolute_difference_in_changes_between_members_as_percent_of_their_mean_size": 60.0}, "RPBE against r²SCAN+rVV10": {"on_each_member's_sign": {"agree": 0, "disagree": 2}, "on_each_pair's_order": {"agree": 0, "disagree": 1}, "mean_difference": 1.06, "mean_absolute_difference_as_percent_of_the_mean_size": 226.9, "mean_absolute_difference_in_changes_between_members_as_percent_of_their_mean_size": 260.0}}}, {"quantity": "the reaction energy, in eV", "methods_and_checks": ["Plane-wave PAW DFT on slabs in the DFT code, with no zero-point terms. A learned potential proposed the structures, r²SCAN+rVV10 converged them, and any other method is a single point on those. This sort of step hasn't been checked against measurements. Where 17 of our saddles' energies from the gas were set against experiments, mostly for small molecules on silicon and metals, r²SCAN+rVV10 was off by 0.38 eV on average (70% of their mean size), and too low in 16. On the same structures the error was 0.30 eV (55%) in rev-vdW-DF2, 0.28 eV (51%) in RPBE. RPBE has no dispersion term, so can put a state that dispersion binds, as it does a large adsorbed molecule, far too high. The methods' agreement is therefore also counted without it."], "members": [{"member": "at a surface Ge atom", "r²SCAN+rVV10": -0.65, "HSE06-D3(BJ)": -0.82, "rev-vdW-DF2": -0.64, "RPBE": -0.19, "ωB97M-V": -0.77}, {"member": "at a surface Sn atom next to Ge", "note": "Its own record lists a doubt.", "r²SCAN+rVV10": -0.66, "HSE06-D3(BJ)": -0.81, "rev-vdW-DF2": -0.65, "RPBE": -0.33, "ωB97M-V": -0.76}], "agreement": {"margin": 0.03, "all methods but RPBE": {"on_each_member's_sign": {"agree": 2, "disagree": 0}, "on_each_pair's_order": {"agree": 0, "disagree": 0, "too_close_to_tell": 1}}, "all methods": {"on_each_member's_sign": {"agree": 2, "disagree": 0}, "on_each_pair's_order": {"agree": 0, "disagree": 0, "too_close_to_tell": 1}}, "HSE06-D3(BJ) against r²SCAN+rVV10": {"on_each_member's_sign": {"agree": 2, "disagree": 0}, "on_each_pair's_order": {"agree": 0, "disagree": 0, "too_close_to_tell": 1}, "mean_difference": -0.16, "mean_absolute_difference_as_percent_of_the_mean_size": 24.4, "mean_absolute_difference_in_changes_between_members_as_percent_of_their_mean_size": null}, "rev-vdW-DF2 against r²SCAN+rVV10": {"on_each_member's_sign": {"agree": 2, "disagree": 0}, "on_each_pair's_order": {"agree": 0, "disagree": 0, "too_close_to_tell": 1}, "mean_difference": 0.01, "mean_absolute_difference_as_percent_of_the_mean_size": 1.5, "mean_absolute_difference_in_changes_between_members_as_percent_of_their_mean_size": null}, "ωB97M-V against r²SCAN+rVV10": {"on_each_member's_sign": {"agree": 2, "disagree": 0}, "on_each_pair's_order": {"agree": 0, "disagree": 0, "too_close_to_tell": 1}, "mean_difference": -0.11, "mean_absolute_difference_as_percent_of_the_mean_size": 16.8, "mean_absolute_difference_in_changes_between_members_as_percent_of_their_mean_size": null}, "RPBE against r²SCAN+rVV10": {"on_each_member's_sign": {"agree": 2, "disagree": 0}, "on_each_pair's_order": {"agree": 0, "disagree": 0, "too_close_to_tell": 1}, "mean_difference": 0.395, "mean_absolute_difference_as_percent_of_the_mean_size": 60.3, "mean_absolute_difference_in_changes_between_members_as_percent_of_their_mean_size": null}}}]}